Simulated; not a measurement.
{"formula": "La6C2O2N", "space_group": "C2/m", "property": "electric field gradients and quadrupole couplings", "method": {"name": "r²SCAN", "program": "dft", "known_error": "In our tests on 74 crystals, none a known magnet or with a U, 83 quadrupole couplings lay typically 10% from the measured ones, but small ones can be far off, and in four salts with nearly degenerate d orbitals Fe's Mössbauer splittings were mostly 1.6 to 3 times too large."}, "notes": ["The gradients are for atoms at rest. Vzz is the tensor's principal value of largest size. A coupling is the size of eQVzz/h, for the isotope's tabulated quadrupole moment Q (Stone, IAEA, INDC(NDS)-0833, 2021). A site's number counts its element's sites in the structure's order.", "The gradients are those of the magnetic state, whose order, uneven filling of the orbitals or slight distortion can give a site a gradient or an asymmetry that the structure's symmetry forbids. Where it makes a site's atoms differ, the largest is given. An NQR line leaves out the hyperfine field of that order, which would split it.", "The remaining notes are on the crystal's structure and ground state.", "r²SCAN can give a metal moments that are too large, or that the real one lacks, and can choose the wrong order."], "caution": "Some of these results are doubtful; see the notes after them.", "structure": {"cell": {"a": 6.582, "b": 11.312, "c": 6.517, "beta": 110.29}, "sites": [["La", "4i", 0.2327, 0, 0.7677], ["La", "8j", 0.2422, 0.1734, 0.2458], ["C", "4g", 0, 0.3282, 0], ["O", "4h", 0, 0.1681, 0.5], ["N", "2a", 0, 0, 0]], "relaxed_in": "r²SCAN", "starting_structure": "a calculated one from the Alexandria database"}, "values": {"sites": {"La1": {"Vzz_1e21_V_per_m2": 11.7, "asymmetry": 0.37, "isotope": "139La", "quadrupole_coupling_size_MHz": 58.3, "highest_NQR_line_MHz": 12.3}, "La2": {"Vzz_1e21_V_per_m2": 11.2, "asymmetry": 0.38, "isotope": "139La", "quadrupole_coupling_size_MHz": 56.0, "highest_NQR_line_MHz": 11.8}, "C": {"Vzz_1e21_V_per_m2": -0.3, "asymmetry": 0.72}, "O": {"Vzz_1e21_V_per_m2": -0.49, "asymmetry": 0.06, "isotope": "17O", "quadrupole_coupling_size_MHz": 0.301, "highest_NQR_line_MHz": 0.09}, "N": {"Vzz_1e21_V_per_m2": 0.71, "asymmetry": 0.83, "Vzz_axis": "at 90° to its shortest bond (to La)", "isotope": "14N", "quadrupole_coupling_size_MHz": 0.351, "highest_NQR_line_MHz": 0.337}}}, "ground_state": {"method": "r²SCAN", "program": "dft", "energy_above_hull_meV_per_atom": 36, "magnetic_order": "ferromagnetic", "kind_of_order_is_decided_in_this_method": false}, "notes_on_the_results": {"notes": ["By Löwdin's projections, N's p orbital along the axis of Vzz holds 1.37 electrons, and the two across it 1.37 each on average. These counts move charge from anions to cations, so they compare only between sites with like neighbours, and to about 0.03 electron. In our tests an imbalance of under 0.2 electron followed the gradient poorly.", "At La1, La2, C and O, a coarser mesh of k-points may change the gradient by up to a quarter, or by 0.04 × 10²¹ V/m² where it is small.", "Where the asymmetry is near 1, Vzz's sign and axis say little.", "The remaining notes are on the crystal's structure and ground state.", "The magnetic order is undecided, since a rougher run with opposed spins, which are slight within the atomic spheres, ended near or below parallel spins and wasn't followed up."]}, "run_times": {"this_property": ["r²SCAN single point with electric field gradients, 2 runs (11 atoms, spin-polarised): 38 s (448 k-points) and 75 s (864 k-points) on 16 vCPUs (AMD EPYC).", "r²SCAN single point (11 atoms, 448 k-points, spin-polarised): 57 s on 16 vCPUs (AMD EPYC).", "Together these used 45 vCPU-minutes."]}}